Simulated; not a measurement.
{"formula": "HfPdPtAu", "space_group": "I-4m2", "property": "electron–phonon coupling and superconductivity", "method": {"name": "Harmonic phonons and their coupling to the electrons by linear response in PBEsol, with spin–orbit coupling, and then the isotropic Eliashberg equations, with an assumed μ* of 0.13, the conventional value (arXiv:cond-mat/9604124), which we take at the phonons' root mean square energy", "program": "dft", "known_error": "In our tests on 11 heavy superconductors it gave 0.4 to 3.4 times the measured transition temperatures, and typically 0.8 times."}, "notes": ["The mesh of phonons stands for a supercell 11 Å wide. The electrons' smearing of 0.4 eV, with which the phonons were calculated, can hide a weak charge-density wave. For the sums over the Fermi surface, the phonons and their coupling were interpolated onto a much denser mesh.", "A transition temperature of zero means that none was found down to 0.1 K.", "It's in PBEsol since we don't run r²SCAN's linear response with spin–orbit coupling."], "caution": "Some of these results are doubtful; see the notes after them.", "values": {"electron_phonon_coupling_lambda": 0.16, "lambda_by_the_element_that_moves": {"Hf": 0.04, "Pd": 0.03, "Pt": 0.04, "Au": 0.04}, "three_lowest_branches_share_of_lambda_percent": 31, "most_strongly_coupled_share_of_the_zone_that_gives_half_of_lambda_percent": 46, "superconducting_temperature_K": 0.0, "superconducting_temperature_at_other_mu_star_K": {"0.10": 0, "0.16": 0}, "superconducting_temperature_anisotropic_K": 0.0, "sommerfeld_coefficient_with_phonon_enhancement_mJ_per_K2_per_mol_of_formula_units": 3.2, "states_of_both_spins_at_fermi_level_per_eV_per_atom": 0.29, "plasma_energy_eV": 4.6, "root_mean_square_fermi_speed_1e6_m_per_s": 0.67, "coupling_weighted_logarithmic_mean_phonon_energy_meV": 14, "coupling_weighted_root_mean_square_phonon_energy_meV": 15, "lambda_times_mean_square_phonon_energy_meV2": 35, "phonon_energy_below_which_half_of_lambda_lies_meV": 14, "highest_phonon_energy_meV": 23}, "structure": {"cell": {"a": 4.06, "c": 8.043}, "sites": [["Hf", "2a", 0, 0, 0], ["Pd", "2c", 0, 0.5, 0.25], ["Pt", "2d", 0, 0.5, 0.75], ["Au", "2b", 0, 0, 0.5]], "relaxed_in": "r²SCAN", "starting_structure": "a calculated one from the Alexandria database"}, "ground_state": {"method": "r²SCAN", "program": "dft", "energy_above_hull_meV_per_atom": 10, "magnetic_order": "none"}, "notes_on_the_results": {"notes": ["The values aren't for the structure given, but for the one to which it relaxes again in PBEsol without spin–orbit coupling, where its volume is 1.9% smaller.", "With an eighth of the points on the mesh for the Fermi surface, λ comes out within 1%. The full mesh's density of states is within 3% of the converged one. The phonons' own mesh wasn't refined. At q = (0.5, 0, 0.5) in the reciprocal axes of the cell that is given, where a distortion would double the primitive cell, the phonons are merely interpolated, so an instability there could be missed."]}, "run_times": {"this_property": ["PBEsol single point (4 atoms, 128 k-points): 6 s on 4 vCPUs (Intel Xeon).", "PBEsol relaxation, 2 runs (4 atoms, 5 steps): 12 s (600 k-points) and 50 s (3,456 k-points) on 4 vCPUs (Intel Xeon).", "PBEsol+SOC DFPT electron–phonon coupling with its ground state, Boltzmann resistivity and Eliashberg equations (4 atoms, 432 k-points, 16-point q-mesh, 8,192-point fine k- and q-mesh): 3.6 h on 60 vCPUs (Intel Xeon).", "Together these used 216 vCPU-hours."]}}